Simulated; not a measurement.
{"formula": "Ta2Pt9Zn", "space_group": "P4/mmm", "property": "Bader charges", "method": {"name": "r²SCAN, with Bader's analysis of the density", "program": "our DFT code", "known_error": "In our tests on over 100 crystals, our DFT code's and VASP's mean charges of an element differed by 0.01 e in the median, and by about 0.3 e at most, in perchlorates, where our DFT code's match a calculation with all the electrons."}, "notes": ["Sites are numbered by element in the order of the structure's list, and are given only where an element's atoms differ by 0.05 e or more.", "A Bader charge is not an oxidation state: in a salt it's usually smaller, and in an alloy it also counts how the atoms share the space.", "Our own script averages the atoms' charges, and gives any maximum of the density on a bond between two like atoms of a non-metal or metalloid to those atoms.", "Electrons between the atoms, as in an electride, count as an atom's unless the density has a maximum there.", "The values leave out spin–orbit coupling."], "values": {"mean_charges_e": {"Ta": 1.88, "Pt": -0.5, "Zn": 0.74}, "charges_of_unlike_sites_e": {"Pt1": -0.36, "Pt2": -0.56, "Pt3": -0.57, "Pt4": -0.47}, "mean_basin_volumes_Å3": {"Ta": 11.6, "Pt": 16.8, "Zn": 10.5}}, "structure": {"cell": {"a": 3.96, "c": 11.774}, "sites": [["Ta", "2g", 0, 0, 0.3245], ["Pt", "1c", 0.5, 0.5, 0], ["Pt", "2e", 0, 0.5, 0.5], ["Pt", "2h", 0.5, 0.5, 0.3347], ["Pt", "4i", 0, 0.5, 0.1692], ["Zn", "1a", 0, 0, 0]], "relaxed_in": "r²SCAN", "starting_structure": "a calculated one from the Alexandria database"}, "ground_state": {"method": "r²SCAN", "program": "our DFT code", "energy_above_hull_meV_per_atom": 16, "magnetic_order": "none"}, "run_times": {"this_property": ["Our DFT code, r²SCAN single point with Bader charges (12 atoms, 486 k-points): 26 s on 4 vCPUs (AMD EPYC)."]}}